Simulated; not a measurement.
{"reaction": "[PtCl(OH)₃(H₂O)₂] + 2 e⁻ ⇌ [PtCl(OH)₃]²⁻ + 2 H₂O", "what": "Reduction of Pt(IV) with 1 × chloride, at a net charge of 0, to Pt(II), with no proton", "ligand": {"name": "chloride", "as_a_neutral_molecule": "HCl", "SMILES_without_its_movable_protons,_and_with_its_donors_numbered": "[Cl-:1]"}, "about": "An equilibrium in water at 25 °C and infinite dilution, of the sort that decides what wet etches, cleans and polishes dissolve and keep in solution. A complex here has one central atom, and is given in its lowest form found, with whatever number of bound waters that has. Ions and ligands are crossed to fill series, so many of these species would really precipitate, polymerise or react further, or form too slowly to be seen, and none of that is considered.", "series": ["Reduction of M(IV) with 1 × chloride, at a net charge of 0, to M(II), with no proton", "Reduction of Pt(IV) with 1 × L, at a net charge of 0, to Pt(II), with no proton", "Reduction of Pt(IV) with n × chloride, at a net charge of 0, to Pt(II), with no proton", "Reduction of Pt(IV) with 1 × chloride, at a net charge of q, to Pt(II), with no proton"], "method": {"solvent": "There are two models of the water, both inside a continuum. The fuller one gives each solute 12 explicit outer waters, beyond any that are bound to its centre. The other has no outer waters. The continuum has no hydrogen bonds, and hydrates small or highly charged ions too weakly, so without outer waters a reaction that neutralises charge is often too favourable by many powers of ten.", "structures": "The learned potential OrbMol-v2, with a cheap continuum and corrections from DFT, searched the number of bound waters, the donors, the protons' places, the shape and the conformation. The lowest forms were then relaxed in B3LYP-D4 by PySCF, in C-PCM water with SMD's radii, with def2-SVP on H to F, def2-TZVP on heavier atoms (less the main groups' f functions), and diffuse functions on N, chalcogens and halogens. They were ranked by their free energy in ωB97M-V, the main method, less 8 kJ/mol for each bound water, which is our estimate of its gain from outer waters. The lowest was given outer waters, as were any close second and any likely form with one or two more bound waters, which may last only among outer ones. The lowest of those was then taken, by that method and the potential's vibrations, or by DFT's own where those were in doubt. It's used in every method. The model with no outer waters uses the form from which that cluster was begun, which needn't be its own lowest. Except under its clusters, a species is described below as it is with no outer waters.", "outer_waters": "The learned potential searched about 250 arrangements of the outer waters on that form, and B3LYP-D4 relaxed the whole of the likeliest cluster in which the solute keeps its protons and ligands. Its vibrations are from one-sided differences of DFT's forces, less the potential's estimate of their anharmonic error. A solute X has the chemical potential of X(H₂O)₁₂, less that of (H₂O)₁₂ at a twelfth of the liquid's concentration. One minimum so stands for the liquid's many arrangements. Bound waters may come off as it relaxes, which leaves more than 12 outer ones, and those further ones are subtracted at water's own chemical potential. The solute's conformation isn't searched again among the waters, so it may keep an inner hydrogen bond that they would really open. A free ligand, or an ion with only water's ligands, usually has the mean of two or three independent searches. Any CCSD(T) value with outer waters is ωB97M-V's, plus what CCSD(T) changes in the reaction without them, in which each proton is for this counted as H₃O⁺ less H₂O. There is none if a species has another form among the waters.", "free_energies": "All methods share the terms for nuclear motion: a rigid rotor with B3LYP-D4's unscaled harmonic vibrations, from differences of its forces, with Grimme's free-rotor entropy for modes under about 100 cm⁻¹. Small imaginary wavenumbers, which waters' nearly free turns often give, count as real. The terms include the spin's multiplicity and the symmetry number, which for a complex and its clusters is that of its donors on the nearest ideal polyhedron, halved if it's chiral and its ligand isn't. A linear complex has the whole molecule's, if that is larger. Other forms, conformers and orbital degeneracy aren't counted. Solutes are at 1 mol/L, and water is the pure liquid.", "stand_ins": "So it searched again, with a closed-shell element standing in for the centre, for the forms and outer waters of [PtCl(OH)₃]²⁻. DFT relaxed both results with the real element, and the second was taken if it was clearly lower or a new form.", "energies": "Final energies are single points by PySCF, in the def2-TZVPD basis with density fitting, in SMD's continuum of water at 25 °C, with SMD18's radii for Br and I and at least 2 Å for each metal. Elements past Kr have def2's scalar-relativistic core potentials, and there is no other relativity, no spin–orbit coupling and no counterpoise correction. The second continuum is C-PCM, with 1.2 times the van der Waals radii (1.32 Å for H, and at least 2.4 Å for metals) and no surface tensions. The values in a vacuum are on the same structures. There most ions with two or more negative charges don't bind their last electrons, which only the basis holds in. CCSD(T) is a composite estimate of its basis limit in a vacuum, with ωB97M-V's solvation energy added: Hartree–Fock in quadruple zeta, MP2's correlation extrapolated from triple and quadruple zeta (both by PySCF), and Psi4's DLPNO-CCSD(T) less its local MP2 in triple zeta, with its normal cut-offs, but for a tight one on pairs and looser ones on triples. The bases are jun-cc-pV(n+d)Z for H, B to F and Al to Cl, cc-pwCVnZ for the d block, and aug-cc-pwCVnZ less its highest diffuse shell for the heavier p block, with core potentials from Cu on. The d block's outer cores and the heavier p block's d shells are correlated, and other cores are frozen. On 14 small reactions of ours, the local approximation was 0.014 eV (0.6% of their mean size) from canonical CCSD(T) on average, and at most 0.04 eV (3%), and bound every complex a little too weakly.", "water": "With outer waters, a water molecule's chemical potential is the step from (H₂O)₁₂ to (H₂O)₁₃, by the means of about 16 searches of each. Without them, it's that of one molecule in the continuum, at 55.34 mol/L.", "protons": "With outer waters, the proton's chemical potential is calculated, as the step from (H₂O)₁₂ to H⁺(H₂O)₁₂. Without them it isn't calculated: its hydration free energy is −1112.5 kJ/mol, which Tissandier and colleagues derived from measurements (as given by Kelly, Cramer and Truhlar, J. Phys. Chem. B 111, 408).", "electrons": "The electron is at the standard hydrogen electrode, with H₂ gas at 1 bar calculated in the same method.", "properties": "Charges, spins and Wiberg's bond orders are of ωB97M-V's orbitals in SMD, in intrinsic atomic orbitals that are built on the free atoms' Hartree–Fock orbitals. The frontier levels are that calculation's too, where the lowest empty one is often a diffuse state, and the dipole is about the centre of mass.", "tests": "Of 464 species that were searched again with twice the starts, 13 came out over 14 kJ/mol lower with outer waters, which is 2.5 powers of ten in a constant, and 13 as much higher. The largest fall was 25 kJ/mol. Of 925 searches of outer waters on ions that had several, 1 ended over 25 kJ/mol above their middle one, or the lower of two. Such a stray is left out, but wouldn't be noticed in a complex with a ligand, which nearly always has only one. In 189 reactions with no outer waters, ωB97M-V/def2-QZVPPD was 2.9 kJ/mol from the main method on average (4.2% of their free energies' mean size). In 189 reactions with no outer waters, ωB97M-V by Psi4 was 0.9 kJ/mol from the main method on average (1.3% of their free energies' mean size).", "runs": "The runs below include those on rival forms, whose warnings needn't apply to the forms that are used."}, "results": [{"model": "with 12 outer waters", "equation": "[PtCl(OH)₃(H₂O)₂] + 2 e⁻ ⇌ [PtCl(OH)₃]²⁻ + 2 H₂O", "known_error": "Against 76 potentials that were measured, or follow from measured constants, ωB97M-V's values with 12 outer waters were 0.20 V off on average (34% of their mean size), with a mean error of +0.12. The other methods' average misses were: PBE0-D3(BJ) 0.19, r²SCAN-D4 0.31, CCSD(T) 0.08 (on 12). Between like-charged cases that differ only in the ion or the ligand, the 104 changes were off by 35% of their measured mean size, and 96% of the 83 of 0.2 V or more had the right sign. Within one oxidation state, the 46 changes were off by 14% of their measured mean size, and 100% of the 35 of 0.2 V or more had the right sign. The check of ωB97M-V, whose marks were 0.3 V, 50% and 85%, was passed. For the 2 with this case's charges, the mean error was −0.18. For the 6 with this ligand, the mean error was +0.02, with a standard deviation of 0.19. Too few have this ion to give an error for those.", "scatter": "Independent searches of one solute's outer waters scatter by about 6 kJ/mol, which here is a standard deviation of about 0.04 in the value.", "standard potential against the hydrogen electrode, in V": {"ωB97M-V": 0.53, "PBE0-D3(BJ)": 0.56, "r²SCAN-D4": 0.32, "CCSD(T)": 0.48}, "agreement": "The 4 methods agree in sign, and span 0.24, or 45% of ωB97M-V's value. They share the structures and the model of the water, whose errors aren't in that spread."}, {"model": "with no outer waters", "equation": "[PtCl(OH)₃(H₂O)₂] + 2 e⁻ ⇌ [PtCl(OH)₃]²⁻ + 2 H₂O", "known_error": "Against 76 potentials that were measured, or follow from measured constants, ωB97M-V's values with no outer waters were 0.47 V off on average (83% of their mean size), with a mean error of +0.43. The other methods' average misses were: PBE0-D3(BJ) 0.36, r²SCAN-D4 0.27, LC-ωPBE-D3(BJ) 0.44, CCSD(T) 0.29 (on 12). Between like-charged cases that differ only in the ion or the ligand, the 104 changes were off by 29% of their measured mean size, and 99% of the 83 of 0.2 V or more had the right sign. Within one oxidation state, the 46 changes were off by 18% of their measured mean size, and 100% of the 35 of 0.2 V or more had the right sign. The check of ωB97M-V, whose marks were 0.3 V, 50% and 85%, was missed. For the 2 with this case's charges, the mean error was −0.12. For the 6 with this ligand, the mean error was +0.51, with a standard deviation of 0.38. Too few have this ion to give an error for those.", "standard potential against the hydrogen electrode, in V": {"ωB97M-V": 0.67, "PBE0-D3(BJ)": 0.47, "r²SCAN-D4": 0.28, "LC-ωPBE-D3(BJ)": 0.49, "CCSD(T)": 0.51}, "agreement": "The 5 methods agree in sign, and span 0.39, or 58% of ωB97M-V's value. They share the structures and the model of the water, whose errors aren't in that spread.", "in_another_continuum": {"ωB97M-V in C-PCM": 0.59}}], "free_energy's_parts_kJ_per_mol, with H₂ as the reductant": {"ωB97M-V energy in a vacuum": 3010.4, "ωB97M-V SMD solvation": -804.4, "the protons' cited hydration": -2225.1, "B3LYP-D4 nuclear motion, with spin and symmetry": -109.6, "total with no outer waters": -128.6, "ωB97M-V change to the model with outer waters": 25.4, "total with 12 outer waters": -103.2}, "species": [{"species": "[PtCl(OH)₃(H₂O)₂]", "spin": "singlet", "spins_tried": ["singlet"], "coordination_number": 6, "shape": "octahedral", "opposite_each_other": ["Cl and OH", "H₂O and OH", "H₂O and OH"], "bonds_to_the_centre": [{"donor": "Cl", "B3LYP-D4_lengths_Å": [2.374], "ωB97M-V_bond_orders": [0.45]}, {"donor": "OH", "B3LYP-D4_lengths_Å": [1.96, 1.96, 1.993], "ωB97M-V_bond_orders": [0.61, 0.61, 0.5]}, {"donor": "H₂O", "B3LYP-D4_lengths_Å": [2.112, 2.114], "ωB97M-V_bond_orders": [0.27, 0.27]}], "ωB97M-V_charges_e": {"Pt": 1.64, "Cl": -0.58, "OH, on average": -0.49, "H₂O, on average": 0.2}, "most_positive_proton": {"on": "O", "ωB97M-V_charge_e": 0.45, "B3LYP-D4_bond_length_Å": 0.975}, "ωB97M-V_levels_eV": {"highest filled": -9.954, "lowest empty": -0.127}, "ωB97M-V_dipole_D": 6.73, "ωB97M-V_SMD_solvation_energy_kJ_per_mol": -139.5, "CCSD_T1_diagnostic": 0.0174, "B3LYP-D4_zero_point_energy_kJ_per_mol": 245.1, "symmetry_number": 1, "searched": {"relaxations by the learned potential": 264, "constitutions ranked by DFT": 5, "forms that DFT began to relax": 6}, "B3LYP-D4_harmonic_wavenumbers_cm⁻¹": "127 134 138 152 163 181 188 199 219 225 229 247 276 308 321 409 414 562 610 613 660 676 776 800 988 1039 1059 1587 1588 3683 3685 3730 3743 3745 3753 3756", "B3LYP-D4_atoms_Å": "Pt 0.000 0.000 0.000; Cl 0.386 1.874 1.405; O -0.691 1.096 -1.471; O -0.316 -1.624 -1.112; O -1.959 -0.166 0.773; O 0.653 -1.284 1.547; O 1.825 0.120 -0.704; H -0.649 -1.284 -1.960; H 1.877 -0.603 -1.353; H 1.520 -1.672 1.321; H 0.095 1.465 -1.910; H -2.514 0.599 0.534; H 0.794 -0.800 2.382; H -2.395 -0.941 0.371", "its_clusters_with_outer_waters": [{"hydrogen_bonds_given_to_the_outer_waters": 7, "hydrogen_bonds_taken_from_them": 7, "ωB97M-V_charge_on_them_e": 0.03, "B3LYP-D4_bonds_to_the_centre_Å": {"Cl": [2.355], "OH": [1.99, 1.992, 2.02], "H₂O": [2.064, 2.071]}, "ωB97M-V_chemical_potential_less_that_with_no_outer_waters_kJ_per_mol": -37.3}], "the_first_cluster's_B3LYP-D4_atoms_Å": "Pt 0.000 0.000 0.000; Cl -0.328 1.897 1.358; O -0.625 1.009 -1.600; O 0.302 -1.648 -1.129; O -1.946 -0.611 0.357; O 0.566 -1.116 1.641; O 1.882 0.573 -0.302; H -0.128 -1.492 -1.991; H 2.373 -0.212 -0.633; H 1.254 -1.822 1.439; H 0.123 1.561 -1.917; H -2.617 0.139 0.502; H 0.969 -0.567 2.390; H -2.322 -1.177 -0.399; O -0.964 -3.868 -0.261; H -1.373 -3.613 0.597; H -0.468 -3.053 -0.543; O -1.423 -0.824 -3.361; H -1.340 -0.600 -4.299; H -1.154 -0.019 -2.840; O 3.267 1.536 1.791; H 2.765 1.187 1.004; H 4.164 1.182 1.697; O 1.223 -5.261 0.563; H 0.970 -5.850 1.289; H 0.375 -4.842 0.257; O 1.734 2.487 -2.172; H 2.173 2.193 -2.984; H 1.960 1.798 -1.492; O -2.695 2.702 -1.350; H -1.914 2.090 -1.447; H -3.177 2.632 -2.188; O -2.936 -2.145 -1.511; H -2.419 -2.943 -1.276; H -2.491 -1.779 -2.310; O -3.740 1.247 0.657; H -4.601 0.881 0.402; H -3.477 1.850 -0.090; O 1.746 0.194 3.571; H 1.142 0.833 3.981; H 2.362 0.743 3.014; O 2.983 -1.893 -1.236; H 3.070 -2.305 -0.352; H 2.002 -1.914 -1.367; O 2.428 -2.963 1.298; H 2.953 -3.071 2.105; H 2.033 -3.855 1.101; O -2.141 -2.846 2.085; H -2.081 -1.966 1.657; H -1.474 -2.818 2.788"}, {"species": "[PtCl(OH)₃]²⁻", "spin": "singlet", "spins_tried": ["singlet"], "coordination_number": 4, "shape": "square planar", "opposite_each_other": ["Cl and OH", "OH and OH"], "bonds_to_the_centre": [{"donor": "Cl", "B3LYP-D4_lengths_Å": [2.369], "ωB97M-V_bond_orders": [0.42]}, {"donor": "OH", "B3LYP-D4_lengths_Å": [2.036, 2.047, 2.05], "ωB97M-V_bond_orders": [0.44, 0.42, 0.42]}], "ωB97M-V_charges_e": {"Pt": 0.72, "Cl": -0.67, "OH, on average": -0.68}, "most_positive_proton": {"on": "O", "ωB97M-V_charge_e": 0.368, "B3LYP-D4_bond_length_Å": 0.969}, "ωB97M-V_levels_eV": {"highest filled": -7.667, "lowest empty": 1.001}, "ωB97M-V_dipole_D": 1.92, "ωB97M-V_SMD_solvation_energy_kJ_per_mol": -882.3, "CCSD_T1_diagnostic": 0.0187, "B3LYP-D4_zero_point_energy_kJ_per_mol": 103.3, "symmetry_number": 2, "searched": {"relaxations by the learned potential": 264, "constitutions ranked by DFT": 5, "forms that DFT began to relax": 12}, "B3LYP-D4_harmonic_wavenumbers_cm⁻¹": "142 150 158 195 201 226 227 246 286 467 495 517 852 870 896 3775 3780 3786", "B3LYP-D4_atoms_Å": "Pt 0.000 0.000 0.000; Cl -1.315 -1.595 1.158; O -0.422 -0.918 -1.780; O 1.129 1.372 -0.995; O 0.476 0.987 1.733; H 1.049 1.720 1.465; H -0.989 -1.675 -1.568; H 1.092 1.132 -1.933", "its_clusters_with_outer_waters": [{"hydrogen_bonds_given_to_the_outer_waters": 0, "hydrogen_bonds_taken_from_them": 7, "ωB97M-V_charge_on_them_e": -0.64, "B3LYP-D4_bonds_to_the_centre_Å": {"Cl": [2.355], "OH": [2.042, 2.046, 2.046]}, "ωB97M-V_chemical_potential_less_that_with_no_outer_waters_kJ_per_mol": -44.0}], "the_first_cluster's_B3LYP-D4_atoms_Å": "Pt 0.000 0.000 0.000; Cl -1.685 -1.055 1.264; O -0.559 -1.028 -1.673; O 1.499 0.881 -1.079; O 0.724 0.988 1.638; H 1.022 1.866 1.355; H -1.428 -1.429 -1.517; H 1.220 0.877 -2.009; O -0.414 3.404 -2.765; H -0.367 2.460 -3.036; H 0.184 3.475 -1.991; O 3.323 -1.079 -0.716; H 2.766 -1.817 -1.056; H 2.734 -0.293 -0.879; O 1.438 -2.900 -1.754; H 1.270 -3.525 -1.012; H 0.681 -2.256 -1.729; O 2.722 -0.776 2.007; H 3.051 -0.955 1.094; H 2.041 -0.055 1.879; O 1.120 -4.610 0.431; H 0.302 -5.130 0.420; H 0.998 -3.959 1.167; O 2.669 -0.757 4.830; H 2.876 -0.811 3.874; H 2.200 -1.601 5.020; O 1.319 3.433 -0.492; H 2.175 3.860 -0.642; H 1.466 2.459 -0.702; O 0.825 -2.722 2.396; H 1.543 -2.052 2.247; H 0.006 -2.251 2.134; O 0.322 0.747 4.257; H 1.129 0.255 4.526; H 0.412 0.842 3.267; O 0.340 3.240 5.359; H 1.206 3.620 5.150; H 0.361 2.333 4.954; O -0.438 0.735 -3.628; H -0.525 0.022 -2.922; H 0.218 0.399 -4.257; O 1.109 -3.065 5.097; H 0.942 -3.027 4.122; H 1.575 -3.902 5.241"}], "run_times": ["a search by a learned potential (OrbMol-v2, with a cheap continuum), with single points by B3LYP-D4 in C-PCM water in PySCF, 2 runs (3 to 14 atoms): 18 to 111 s each on 8 vCPUs (AMD EPYC).", "relaxation of the likeliest forms by B3LYP-D4 in C-PCM water, in PySCF, 2 runs (11 to 14 atoms): 149 to 360 s each on 8 vCPUs (Intel Xeon).", "a search by a learned potential (OrbMol-v2, with a cheap continuum), with single points and forces by B3LYP-D4 in C-PCM water in PySCF, 2 runs (11 to 14 atoms): 99 to 183 s each on 8 vCPUs (AMD EPYC).", "relaxation of the likeliest forms by B3LYP-D4 in C-PCM water, in PySCF, 2 runs (3 to 8 atoms): 17 to 188 s each on 4 vCPUs (AMD EPYC).", "vibrations by B3LYP-D4 in C-PCM water, in PySCF, 3 runs (2 to 8 atoms): 5 to 123 s each on 4 vCPUs (AMD EPYC).", "def2-TZVPD single points in PySCF, in four functionals in SMD water, and in ωB97M-V also in C-PCM and a vacuum, 8 runs (2 to 14 atoms): 5 to 393 s each on 4 vCPUs (AMD EPYC).", "vibrations by B3LYP-D4 in C-PCM water, in PySCF (14 atoms): 197 s on 16 vCPUs (AMD EPYC).", "a search of outer waters by a learned potential (OrbMol-v2, with a cheap continuum), 2 runs (44 to 50 atoms): 627 to 1,136 s each on 32 vCPUs (AMD EPYC).", "relaxation with outer waters by B3LYP-D4 in C-PCM water, in PySCF, 3 runs (44 to 50 atoms): 695 to 854 s each on 16 vCPUs (AMD EPYC, Intel Xeon).", "vibrations with outer waters by B3LYP-D4 in C-PCM water, in PySCF, 3 runs (44 to 50 atoms): 1,681 to 1,922 s each on 32 vCPUs (AMD EPYC, Intel Xeon).", "def2-TZVPD single points in PySCF, in three functionals in SMD water, 2 runs (44 to 50 atoms): 715 to 1,249 s each on 16 vCPUs (AMD EPYC).", "a search by a learned potential (OrbMol-v2, with a cheap continuum and a closed-shell stand-in for the centre), with single points and forces by B3LYP-D4 in C-PCM water in PySCF (8 atoms): 77 s on 8 vCPUs (Intel Xeon).", "a search of outer waters by a learned potential (OrbMol-v2, with a cheap continuum), with a closed-shell stand-in for the centre (44 atoms): 831 s on 32 vCPUs (AMD EPYC).", "relaxation by B3LYP-D4 in C-PCM water, in PySCF (2 atoms): 17 s on 4 vCPUs (AMD EPYC)."]}